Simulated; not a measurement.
{"formula": "CsBr", "space_group": "Pm-3m", "property": "effective masses", "method": {"name": "r²SCAN+rVV10 without spin–orbit coupling or phonons, as the bare bands' conductivity masses, averaged over each edge's carriers at 300 K", "program": "The DFT code and BoltzTraP2 26.3.1", "known_error": "In our tests against HSE06 with spin–orbit coupling, r²SCAN's mean masses were 8% off for the electrons of 12 semiconductors and 13% off for the holes of nine, which were mostly too light."}, "notes": ["The distance to the next band is the least at one k-point, among the states within 0.1 eV of the edge.", "Spin–orbit coupling splits a degenerate valence top, and in our tests on nine cubic crystals made the holes' density-of-states mass 1.8 times lighter.", "The remaining notes are on the crystal's structure and ground state.", "The gap of a halide in r²SCAN+rVV10 is typically 25 to 35% too narrow, by our tests."], "caution": "The crystal's structure or ground state is in some doubt; see the notes after the results.", "structure": {"cell": {"a": 4.261}, "sites": [["Cs", "1a", 0, 0, 0], ["Br", "1b", 0.5, 0.5, 0.5]], "relaxed_in": "r²SCAN+rVV10", "starting_structure": "a measured one from the Crystallography Open Database"}, "values": {"electron_mass_mₑ": 0.47, "electron_density_of_states_mass_mₑ": 0.68, "effective_density_of_conduction_states_at_300_K_per_cm3": 1.4e+19, "conduction_bottom_at": "Γ", "distance_to_the_next_conduction_band_eV": 0.0, "hole_mass_mₑ": 2.2, "hole_density_of_states_mass_mₑ": 7.2, "effective_density_of_valence_states_at_300_K_per_cm3": 4.8e+20, "valence_top_at": "Γ", "distance_to_the_next_valence_band_eV": 0.0}, "ground_state": {"method": "r²SCAN+rVV10", "program": "dft", "energy_above_hull_meV_per_atom": 0, "magnetic_order": "none"}, "notes_on_the_results": {"notes": ["Three bands meet at the valence top.", "The remaining notes are on the crystal's structure and ground state.", "Only estimates put some other structures of this formula higher, so one may still be lower. They rest on stored DFT results in the DFT code's r²SCAN, shifted by a fit to the scale of the DFT code's r²SCAN+rVV10. Only the shift depends on structures that a learned potential relaxed."]}, "run_times": {"this_property": ["r²SCAN+rVV10 single point with band energies, 6 runs (2 atoms, 108 k-points): from 5 s (bands at 40 k-points) to 8 s (bands at 320 k-points) on 4 vCPUs (AMD EPYC), summing to 38 s.", "BoltzTraP2, band interpolation and Boltzmann transport (2 atoms, 6 bands, 454 irreducible k-points): 27 s on 4 vCPUs (Intel Xeon).", "Together these used 4.3 vCPU-minutes."]}}